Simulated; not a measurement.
{"film": "amorphous In–Ga–Zn oxide (In:Ga:Zn = 4:2:3)", "defect": "an oxygen vacancy", "method": "Plane-wave PAW DFT in VASP 6.6.1, with the potentials In_d, Ga_d_GW, Zn, O and H, at 450 eV, in a periodic amorphous cell of about 72 metal atoms, made self-consistent at the one k-point (¼, ¼, ¼). Each run begins with a rough one in PBEsol, which in a charged cell gives a BRMIX warning, as it starts from neutral atoms. Every run is a single point at a structure that r²SCAN relaxed in our DFT code, in a cell that a learned potential had quenched. A defect's structure is a minimum from a search about one site. It needn't be the lowest there, nor its charge the stable one. The cell has one defect for about 100 O, and a uniform background cancels any charge. Its O are matched to the perfect film's by the least movement, which also names any vacant site, and a distance from the defect is from the nearest of that site and its H. r²SCAN and LAK are meta-GGAs, and HSE06 is a screened hybrid. A quadrupole coupling, as NMR sees it, is C_Q = eQV_zz/h, where V_zz is the largest principal value in size of the electric field gradient at the nucleus, with the atoms at rest and no spin. η is that tensor's asymmetry, from 0 to 1, and near 1 the sign of C_Q means little. Q is 2.85783 for ²H, −25.58 for ¹⁷O, 772 for ¹¹⁵In, 107 for ⁷¹Ga and 122 for ⁶⁷Zn, in mb (Pyykkö, Mol. Phys. 116, 1328, 2018), the last good to 8%. The cores are frozen, so their polarisation is left out. The atoms described are any H, any hydroxyl's O, the nearest metal to any H on metal and, where electrons are trapped, the nearby metal or pair of metals whose spheres gain most s electrons in r²SCAN. Beside an H, those must also match the metals that hold the electrons in our DFT code. If that leaves no O or no metal, the most changed one is added, which is that within 4 Å whose 1s level the defect moves most, up or down. In, Ga and Zn count as bonded to O within 2.65, 2.35 and 2.5 Å, and to H within 2.45, 2.2 and 2.25, and H to O within 1.3.", "film's_making": "The film is modelled by 6 cubic, periodic and stoichiometric cells of 168 atoms, with no surface and no hydrogen of their own. A learned potential cooled each from a melt, at 10 K/ps from 1,900 to 700 K, at no pressure. 2 more of this film's cells were dropped for beginning to crystallise. r²SCAN relaxed the cells to zero pressure, though a cube keeps a shear stress of about 1 GPa, and aged them: it put a vacancy (neutral, and +2) or a proton at each O, or a hydride beside each metal atom, relaxed, undid that and relaxed again, and kept any form that was over 0.04 eV lower with no O–O or metal–metal bond. A wider search can still find lower ones. A sputtered or ALD film isn't made so, and its structure may differ.", "known_errors": "Against PySCF's r²SCAN with all electrons in 11 small molecules, the gradients at In, Ga and Zn were on average 10 to 12% too small with the usual potentials, and 2 to 4% with semicore ones, which free the next s and p shells. With either they were about 4% too small at O, and 3% too large at H. In four cells of amorphous InGaZnO₄, semicore potentials raised In's by 10%, Ga's by 9% and Zn's by 4%. No value here is corrected for that. In five defects' cells with the usual potentials, a cutoff of 600 eV or four k-points moved an element's in r²SCAN by under 1% on average. No larger cell was tried, and no second code has repeated a film.", "lab_check": "Against seven measured couplings of Zn, Ga and O in crystalline oxides and hydroxides, r²SCAN's median miss was 20%, which misses our bar of 15%, LAK's 20% and HSE06's 18%. r²SCAN's were 20 to 26% too small at three Ga, 43% at the one Zn, and up to 17% too large at three O. With semicore potentials, which we tried afterwards, its median miss was 18%. We found none at In or H, or in a film.", "series": "Quadrupole couplings: oxygen vacancies in amorphous In–Ga–Zn oxide (In:Ga:Zn = 4:2:3)", "cell": {"name": "cell 6, site 86, from a later search", "atoms_with_no_defect": "In32 Ga16 Zn24 O96", "side_Å": 13.03, "film's_density_g/cm³": 6.04}, "charge": "+2", "metals_about_the_vacant_site_in_the_perfect_film": "In2GaZn", "atoms_within_4_Å_of_the_defect_or_described_below,_by_their_numbers_in_this_cell,_xyz_in_Å": "the vacant site: 0.00 0.00 0.00; In 18: 1.81 -0.64 0.96; O 76: -1.46 1.65 0.02; Zn 58: -0.96 0.93 1.89; O 158: 0.51 -2.23 0.55; Ga 47: -0.18 2.18 -1.28; O 75: 0.49 -0.17 2.59; In 26: -1.03 -2.32 -0.82; O 144: -0.30 1.12 -2.72; O 110: 0.08 -1.81 -2.45; O 139: -2.77 -1.04 -0.78; O 147: 2.84 -1.07 -0.87; O 86: 1.14 3.11 -0.43; O 146: 2.72 1.25 1.64; In 17: -3.13 0.99 -1.06; O 156: -2.59 0.06 2.32; O 85: -0.41 2.83 2.17; Zn 49: 1.94 -1.99 -2.31; O 77: -2.13 -3.19 1.00; In 1: -3.35 -1.62 1.45", "nuclei": [{"nucleus": "¹⁷O of atom 76", "is": "the most changed O within 4 Å", "neighbours_(and_how_many_O_each_metal_has)": "Ga at 1.90 Å (4 O), Zn at 2.06 Å (4 O), In at 2.10 Å (4 O), In at 2.29 Å (5 O)", "from_the_defect_Å": 2.2, "in_the_perfect_film": "Ga at 1.92 Å (4 O), In at 2.03 Å (4 O), In at 2.11 Å (5 O), Zn at 2.38 Å (5 O)", "moved_from_there_Å": 0.47, "in_the_perfect_film_in_r²SCAN": {"C_Q_MHz": 4.3, "η": 0.15}, "C_Q_MHz": {"r²SCAN": 1.97, "LAK": 1.82, "HSE06": 2.07}, "η": {"r²SCAN": 0.27, "LAK": 0.34, "HSE06": 0.26}}, {"nucleus": "¹¹⁵In of atom 18", "is": "the most changed metal within 4 Å", "neighbours": "O at 2.10, 2.13, 2.15, 2.15 and 2.20 Å; nearest metal Zn at 3.24 Å", "from_the_defect_Å": 2.14, "in_the_perfect_film": "O at 2.12, 2.17, 2.18, 2.19, 2.20 and 2.22 Å; nearest metal Zn at 3.12 Å", "moved_from_there_Å": 0.06, "in_the_perfect_film_in_r²SCAN": {"C_Q_MHz": 110, "η": 0.53}, "C_Q_MHz": {"r²SCAN": 239, "LAK": 236, "HSE06": 256}, "η": {"r²SCAN": 0.19, "LAK": 0.19, "HSE06": 0.2}}], "other_atoms_within_4_Å": {"columns": "the atom (and its neighbours), its distance from the defect in Å, C_Q in MHz in the perfect film in r²SCAN, the same here in r²SCAN, LAK and HSE06, and η here in r²SCAN", "rows": ["Zn 58 (4 O, was 5 O) 2.31 -13.4 31.0 31.5 31.3 0.32", "O 158 (In3, was In4) 2.36 2.19 4.28 3.92 4.56 0.25", "Ga 47 (4 O) 2.54 20.2 -28.0 -28.1 -29.5 0.59", "O 75 (In2Zn2) 2.64 2.31 3.24 3.08 3.37 0.15", "In 26 (5 O, was 6 O) 2.67 238 306 302 323 0.26", "O 144 (InGaZn) 2.96 4.55 -5.41 -5.02 -5.65 0.47", "O 110 (In2Zn) 3.05 5.51 5.49 5.03 5.74 0.54", "O 139 (In3Zn) 3.06 2.62 2.40 2.24 2.51 0.74", "O 147 (In2GaZn) 3.16 3.18 3.60 3.27 3.78 0.57", "O 86 (InGaZn) 3.34 5.49 -5.26 -4.97 -5.49 0.98", "O 146 (In2Ga) 3.41 3.40 3.49 3.22 3.69 0.72", "In 17 (4 O) 3.45 51 -116 -116 -124 0.74", "O 156 (In2Zn) 3.48 5.04 4.87 4.48 5.13 0.26", "O 85 (In3Zn) 3.60 -1.25 -1.61 -1.49 -1.73 0.70", "Zn 49 (4 O) 3.61 30.4 28.3 28.8 28.9 0.45", "O 77 (In3Zn) 3.96 -3.07 -3.19 -2.94 -3.40 0.17", "In 1 (5 O) 4.00 157 -151 -150 -161 0.90"]}, "run_times": ["r²SCAN ground state, with core levels and field gradients, in VASP, 2 runs (167 to 168 atoms): 496 to 566 s each on 16 vCPUs (AMD EPYC).", "LAK ground state, with core levels and field gradients, in VASP (167 atoms): 602 s on 16 vCPUs (AMD EPYC).", "HSE06 ground state, with core levels and field gradients, in VASP (167 atoms): 3,154 s on 16 vCPUs (AMD EPYC)."]}